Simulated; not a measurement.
{"material": "amorphous P₀.₇Si₀.₃O₂.₃₅ on GaN", "family": "amorphous insulators on GaN and silicon carbide", "design": {"channel": "GaN", "host": "P", "guest": "Si", "share": 0.3, "nitrogen": 0}, "what": "one cell of amorphous P₀.₇Si₀.₃O₂.₃₅", "formula": "O80P24Si10", "method": "Quenched from the melt with the learned potential PET-MAD, which also gave the vibrations, and relaxed with its cell in r²SCAN (our DFT code). The gap with vibrations is from one snapshot, so its difference from the gap at rest is noisy. A gap is at Γ. It passes over one filled level for every 20 anions, and up to as many empty ones that are spread over fewer than ten atoms. The optical permittivity is from r²SCAN in VASP.", "check_against_measurements": {"summary": "Barriers for holes were compared with 18 photoemission values from three groups, mostly of simple oxides on GaN. A change of insulator within one group's values was 0.63 eV off, against 1.03 eV for predicting no change, but among the metal oxides alone it was hardly better than predicting no change. Barriers for electrons failed the same check (1.6 eV off, no better than no change), and oxynitrides, the interface's own dipole and the other properties are unchecked.", "properties": {"barrier for holes": {"bar": "missed, with an error in a change of 0.63 eV, where 0.5 was allowed and predicting no change gives 1.03", "least_change_taken_as_resolved": "0.65 eV"}}, "failed": {"barrier for electrons": "an error in a change of 1.63 eV, against a bar of 0.50 and 1.60 for predicting no change"}}, "known_limit": "Against 12 measured cases on GaN and SiC, ten of this method's conduction edges were within about 0.8 eV, as often high as low. MgO's was about 3 eV too low, and that of an oxide of Al and Ti 1.5 eV too high. So a change in the barrier for electrons between insulators was no better than predicting none.", "caveats": ["By our own rule, a cell is partly crystallised if its cations' strongest Bragg peak is over half a perfect crystal's. Glassy ones have 0.15 to 0.4 of it, and some lie between.", "The hybrid's gaps of these glasses can miss those of real films by about 2 eV either way. Silica's is 9.9 eV against a measured 8.9 (Afanas'ev and Stesmans, 2000), and MgO's barriers on GaN are 2.3 eV for holes and 0.1 for electrons, against a measured 1.2 and 2.8 (Supardan and colleagues, 2019)."], "quench_ps": 13.8, "partly_crystallised": false, "density_g_cm3": 1.763, "optical_permittivity_zz": 1.864, "gap_ev": {"r2scan": 5.323, "hse06": 6.444, "dielectric_dependent_pbe0": 10.228, "dielectric_dependent_pbe0_with_vibrations": 9.782}, "cations": {"P": {"anions_around": 4.0, "median_bond_angstrom": 1.574}, "Si": {"anions_around": 4.0, "median_bond_angstrom": 1.625}}, "largest_force_left_ev_angstrom": 0.094, "structure_from_learned_potential": {"lattice_angstrom": [[13.063, 0.0, 0.0], [0.0, 13.063, 0.0], [0.0, 0.0, 13.063]], "sites_fractional": [["O", 0.9847, 0.6149, 0.2617], ["O", 0.588, 0.3953, 0.3135], ["O", 0.2352, 0.1645, 0.4133], ["O", 0.3092, 0.1988, 0.8195], ["P", 0.3699, 0.6039, 0.982], ["P", 0.8279, 0.2162, 0.9173], ["P", 0.1834, 0.2622, 0.4011], ["P", 0.6293, 0.8518, 0.8358], ["O", 0.4173, 0.3036, 0.9592], ["O", 0.0574, 0.6088, 0.0132], ["O", 0.6011, 0.2922, 0.4881], ["Si", 0.4548, 0.7427, 0.5101], ["O", 0.5992, 0.9997, 0.4658], ["O", 0.5568, 0.8917, 0.1838], ["O", 0.6249, 0.2244, 0.0836], ["O", 0.7334, 0.3876, 0.1237], ["P", 0.5837, 0.5835, 0.4384], ["O", 0.2852, 0.4487, 0.5132], ["O", 0.5869, 0.3812, 0.9908], ["P", 0.4962, 0.9797, 0.2127], ["O", 0.5655, 0.2489, 0.8453], ["P", 0.0391, 0.1523, 0.2844], ["O", 0.2412, 0.8356, 0.6759], ["P", 0.7268, 0.6796, 0.9393], ["O", 0.2318, 0.2504, 0.9992], ["O", 0.2444, 0.3499, 0.3458], ["P", 0.6533, 0.1145, 0.1297], ["O", 0.1317, 0.1061, 0.2159], ["O", 0.6699, 0.9656, 0.858], ["O", 0.4361, 0.1438, 0.6648], ["O", 0.36, 0.9102, 0.974], ["O", 0.1266, 0.3424, 0.8522], ["O", 0.8184, 0.9584, 0.991], ["P", 0.6787, 0.3286, 0.049], ["O", 0.6996, 0.5821, 0.4213], ["O", 0.4148, 0.5254, 0.0458], ["O", 0.3876, 0.589, 0.8611], ["O", 0.4751, 0.8484, 0.4493], ["O", 0.4049, 0.717, 0.9928], ["P", 0.7327, 0.0139, 0.9489], ["Si", 0.179, 0.4372, 0.7907], ["Si", 0.3809, 0.0404, 0.6191], ["O", 0.303, 0.4264, 0.8147], ["O", 0.6515, 0.6056, 0.905], ["O", 0.3906, 0.995, 0.1572], ["O", 0.2663, 0.0845, 0.6485], ["O", 0.8189, 0.5267, 0.286], ["O", 0.3805, 0.7958, 0.8065], ["Si", 0.3218, 0.1879, 0.6964], ["O", 0.4315, 0.3477, 0.416], ["Si", 0.3337, 0.2131, 0.9382], ["P", 0.859, 0.6901, 0.0613], ["O", 0.7446, 0.7098, 0.2789], ["O", 0.7493, 0.1068, 0.1838], ["O", 0.6014, 0.8354, 0.7302], ["O", 0.8783, 0.1848, 0.0273], ["O", 0.8474, 0.657, 0.939], ["Si", 0.3331, 0.4191, 0.403], ["P", 0.7851, 0.6293, 0.3439], ["O", 0.8694, 0.5822, 0.1126], ["O", 0.4129, 0.7575, 0.6244], ["P", 0.9851, 0.1915, 0.075], ["O", 0.285, 0.2922, 0.6441], ["P", 0.4004, 0.6293, 0.3286], ["O", 0.6438, 0.047, 0.0262], ["O", 0.0437, 0.0918, 0.0497], ["O", 0.7494, 0.2988, 0.9515], ["Si", 0.2157, 0.3747, 0.5828], ["O", 0.0368, 0.5431, 0.4363], ["O", 0.3738, 0.6901, 0.2402], ["O", 0.5501, 0.0891, 0.1864], ["Si", 0.4205, 0.8174, 0.9211], ["P", 0.3501, 0.8326, 0.6957], ["O", 0.1435, 0.5407, 0.8513], ["O", 0.7622, 0.1193, 0.8925], ["P", 0.4005, 0.4926, 0.7886], ["O", 0.2156, 0.0204, 0.0678], ["O", 0.3527, 0.5201, 0.3332], ["O", 0.0845, 0.2548, 0.3269], ["O", 0.9023, 0.2466, 0.8417], ["P", 0.5546, 0.363, 0.4159], ["P", 0.1144, 0.0208, 0.129], ["O", 0.5428, 0.8411, 0.9189], ["P", 0.5185, 0.332, 0.9021], ["P", 0.0009, 0.6382, 0.3876], ["P", 0.9172, 0.5296, 0.2126], ["O", 0.1662, 0.4451, 0.0172], ["O", 0.4921, 0.4306, 0.8374], ["O", 0.7209, 0.7864, 0.879], ["O", 0.5243, 0.6103, 0.337], ["P", 0.4969, 0.9668, 0.4406], ["O", 0.5481, 0.484, 0.4848], ["O", 0.1545, 0.437, 0.6713], ["Si", 0.1423, 0.3307, 0.9742], ["O", 0.9838, 0.0843, 0.3505], ["O", 0.925, 0.7731, 0.0906], ["O", 0.0397, 0.2844, 0.031], ["O", 0.4039, 0.0153, 0.4997], ["O", 0.1408, 0.3124, 0.5023], ["P", 0.1451, 0.5565, 0.9718], ["O", 0.4592, 0.9928, 0.326], ["O", 0.249, 0.6161, 0.9916], ["O", 0.7341, 0.7099, 0.0578], ["O", 0.3746, 0.1093, 0.9901], ["O", 0.3768, 0.6761, 0.4381], ["O", 0.4144, 0.5203, 0.6825], ["O", 0.9617, 0.4306, 0.1897], ["Si", 0.3379, 0.0063, 0.0461], ["O", 0.9692, 0.2, 0.1908], ["O", 0.8752, 0.6519, 0.4173], ["O", 0.0489, 0.7389, 0.396], ["O", 0.5595, 0.6727, 0.5135], ["O", 0.0685, 0.9256, 0.1584], ["O", 0.409, 0.9376, 0.685]]}, "structure_after_r2scan": {"lattice_angstrom": [[13.254, 0.177, 0.302], [0.177, 12.88, 0.125], [0.302, 0.125, 12.726]], "sites_fractional": [["O", 0.99, 0.5365, 0.2097], ["O", 0.6778, 0.3229, 0.4469], ["O", 0.289, 0.1666, 0.3809], ["O", 0.2964, 0.1899, 0.8121], ["P", 0.3615, 0.5955, 0.9954], ["P", 0.7938, 0.2444, 0.972], ["P", 0.2452, 0.2705, 0.3671], ["P", 0.6147, 0.8923, 0.849], ["O", 0.4118, 0.285, 0.9438], ["O", 0.0621, 0.6468, 0.9774], ["O", 0.5172, 0.31, 0.5802], ["Si", 0.5032, 0.7508, 0.5119], ["O", 0.5411, 0.0595, 0.4331], ["O", 0.5292, 0.9148, 0.1473], ["O", 0.5464, 0.2616, 0.1401], ["O", 0.6281, 0.4408, 0.1556], ["P", 0.6283, 0.5758, 0.4575], ["O", 0.3392, 0.4434, 0.499], ["O", 0.5577, 0.385, 0.9854], ["P", 0.4549, 0.977, 0.2065], ["O", 0.585, 0.2325, 0.8593], ["P", 0.0773, 0.1876, 0.2784], ["O", 0.267, 0.7224, 0.688], ["P", 0.7282, 0.7127, 0.919], ["O", 0.2214, 0.2683, 0.9893], ["O", 0.3174, 0.355, 0.3186], ["P", 0.5864, 0.1454, 0.1671], ["O", 0.1402, 0.1053, 0.2045], ["O", 0.6389, 0.0037, 0.8918], ["O", 0.4185, 0.0986, 0.6671], ["O", 0.344, 0.8975, 0.9706], ["O", 0.1358, 0.358, 0.8248], ["O", 0.7522, 0.9682, 0.05], ["P", 0.6126, 0.3536, 0.09], ["O", 0.7431, 0.5587, 0.4384], ["O", 0.3627, 0.5236, 0.0838], ["O", 0.4242, 0.5557, 0.8937], ["O", 0.5333, 0.862, 0.4596], ["O", 0.4065, 0.705, 0.0075], ["P", 0.6926, 0.0426, 0.992], ["Si", 0.1927, 0.4533, 0.7622], ["Si", 0.3467, 0.0082, 0.6237], ["O", 0.3104, 0.4427, 0.7999], ["O", 0.6617, 0.6401, 0.8738], ["O", 0.346, 0.9814, 0.1627], ["O", 0.2452, 0.0836, 0.6387], ["O", 0.8057, 0.5368, 0.255], ["O", 0.4005, 0.7698, 0.8137], ["Si", 0.3165, 0.1735, 0.687], ["O", 0.5024, 0.3688, 0.3901], ["Si", 0.3178, 0.2085, 0.9319], ["P", 0.8543, 0.7022, 0.0428], ["O", 0.7907, 0.7205, 0.3318], ["O", 0.6741, 0.1349, 0.2292], ["O", 0.5845, 0.8968, 0.7413], ["O", 0.8754, 0.2041, 0.0577], ["O", 0.8493, 0.6968, 0.914], ["Si", 0.3938, 0.4253, 0.3848], ["P", 0.8206, 0.6132, 0.3508], ["O", 0.8666, 0.5832, 0.0719], ["O", 0.4476, 0.7669, 0.6243], ["P", 0.9869, 0.2202, 0.0743], ["O", 0.303, 0.2847, 0.6321], ["P", 0.4665, 0.6364, 0.3238], ["O", 0.5991, 0.1013, 0.0498], ["O", 0.0441, 0.1172, 0.0436], ["O", 0.7105, 0.2895, 0.0498], ["Si", 0.2548, 0.3749, 0.5593], ["O", 0.9808, 0.3966, 0.3533], ["O", 0.4623, 0.7034, 0.232], ["O", 0.482, 0.0985, 0.2076], ["Si", 0.421, 0.8064, 0.9306], ["P", 0.3542, 0.7849, 0.7031], ["O", 0.1447, 0.5581, 0.8168], ["O", 0.7553, 0.1363, 0.939], ["P", 0.4168, 0.4944, 0.7884], ["O", 0.1831, 0.9885, 0.0566], ["O", 0.4044, 0.5366, 0.3235], ["O", 0.1578, 0.2748, 0.2829], ["O", 0.8361, 0.3089, 0.8886], ["P", 0.5764, 0.3483, 0.4883], ["P", 0.091, 0.0286, 0.1253], ["O", 0.536, 0.8469, 0.9328], ["P", 0.5172, 0.3158, 0.8943], ["P", 0.0158, 0.5029, 0.3365], ["P", 0.888, 0.504, 0.1661], ["O", 0.15, 0.4668, 0.9929], ["O", 0.4934, 0.3997, 0.8066], ["O", 0.7153, 0.8285, 0.8728], ["O", 0.5813, 0.5944, 0.3471], ["P", 0.4792, 0.9694, 0.4337], ["O", 0.5816, 0.4878, 0.5183], ["O", 0.1842, 0.4466, 0.6383], ["Si", 0.1364, 0.3497, 0.9511], ["O", 0.0276, 0.1476, 0.3724], ["O", 0.9143, 0.776, 0.093], ["O", 0.0291, 0.3052, 0.0015], ["O", 0.3805, 0.9665, 0.5076], ["O", 0.1923, 0.3202, 0.4679], ["P", 0.1435, 0.5795, 0.9386], ["O", 0.4286, 0.9472, 0.3242], ["O", 0.2528, 0.6248, 0.9524], ["O", 0.7306, 0.7206, 0.0445], ["O", 0.3397, 0.1009, 0.9937], ["O", 0.434, 0.6883, 0.4329], ["O", 0.4385, 0.5536, 0.6931], ["O", 0.8786, 0.3996, 0.1272], ["Si", 0.3061, 0.9914, 0.044], ["O", 0.0033, 0.2391, 0.191], ["O", 0.9259, 0.5849, 0.3913], ["O", 0.1143, 0.5432, 0.3576], ["O", 0.6072, 0.6787, 0.5189], ["O", 0.0183, 0.9567, 0.1675], ["O", 0.335, 0.9059, 0.699]]}, "run_times": ["r²SCAN and HSE06 on the channel's crystal in our DFT code (4 atoms): 11 s on 16 vCPUs (Intel Xeon).", "melt, quench and vibrations of the glass with PET-MAD, 6 runs (114 atoms): 2,326 to 2,442 s each on 4 vCPUs (AMD EPYC).", "r²SCAN relaxation of the glass in our DFT code, 5 runs (114 atoms): 423 to 877 s each on 16 vCPUs (AMD EPYC, Intel Xeon).", "levels of the glass in our DFT code, once with HSE06 and twice with dielectric-dependent PBE0, 5 runs (114 atoms): 280 to 1,039 s each on 16 vCPUs (AMD EPYC, Intel Xeon).", "r²SCAN relaxation of the glass in our DFT code, with no result: 3,830 s on 16 vCPUs (AMD EPYC).", "melt and quench of the insulator on the channel with PET-MAD, 10 runs (291 atoms): 1,271 to 1,742 s each on 16 vCPUs (AMD EPYC).", "r²SCAN relaxation of the stack in our DFT code, 10 runs (381 atoms): 767 to 1,424 s each on 16 vCPUs (Intel Xeon)."]}